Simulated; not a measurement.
{"formula": "MnSbSe4", "space_group": "P2/m", "property": "Mössbauer parameters", "of": {"nucleus": "121Sb"}, "method": {"name": "r²SCAN+rVV10", "program": "dft", "known_error": "In our tests its isomer shifts missed 16 measured ones by 0.5 mm/s on average, and its quadrupole couplings missed 83 measured ones of various elements, three of them Sb's, by 10% in the median."}, "notes": ["The parameters are for atoms at rest. Velocities are for the γ ray of 37.13 keV. The coupling is eQVzz, for the ground level's tabulated quadrupole moment Q of −543 mb (Stone, IAEA, INDC(NDS)-0833, 2021).", "The hyperfine field rests on the calculated magnetic order, leaves out its orbital and dipolar parts, and isn't given as a value. At Sb in Pd₂MnSb it was 15% too large (Phys. Rev. C 13, OSTI 7362589).", "The isomer shift is against InSb, from the density at the nucleus by a straight line that is fitted to the measured shifts of 16 sites. In our tests that line put InSb itself at +0.47 mm/s, and not at zero. How well it ranks similar crystals hasn't been tested.", "Spin–orbit coupling is left out, which can move the gradients at and beside Sb. In our tests it moved some heavy elements' by next to nothing, and Bi's in Bi₂Se₃ by over half.", "The gradients are those of the magnetic state, whose order, uneven filling of the orbitals or slight distortion can give a site a gradient or an asymmetry that the structure's symmetry forbids.", "The remaining notes are on the crystal's structure and ground state.", "Without a U, r²SCAN+rVV10 can turn an insulating sulfide or selenide with moments into a metal, as r²SCAN did GaV₄S₈ in our tests, though most such metals had no gap in HSE06 either.", "r²SCAN+rVV10 can give a metal moments that are too large, or that the real one lacks, and can choose the wrong order."], "structure": {"cell": {"a": 5.903, "b": 3.71, "c": 6.495, "beta": 91.31}, "sites": [["Mn", "1a", 0, 0, 0], ["Sb", "1f", 0, 0.5, 0.5], ["Se", "2m", 0.262, 0, 0.3093], ["Se", "2n", 0.2426, 0.5, 0.8593]], "relaxed_in": "r²SCAN+rVV10", "starting_structure": "a calculated one from the Alexandria database"}, "values": {"sites": {"Sb": {"isomer_shift_mm_per_s": -2.67, "quadrupole_coupling_mm_per_s": -1.04, "Vzz_1e21_V_per_m2": 2.38, "asymmetry": 0.39, "Vzz_axis": "at 84° to its shortest bond (to Se)", "contact_hyperfine_field_T": null}}}, "ground_state": {"method": "r²SCAN+rVV10", "program": "dft", "energy_above_hull_meV_per_atom": 37, "magnetic_order": "ferromagnetic"}, "notes_on_the_results": {"notes": ["At Sb the calculation gives a contact hyperfine field of −138.0 T, counted as positive along the crystal's net spin moment.", "By Löwdin's projections, Sb's valence shell holds 1.69 s and 2.56 p electrons, of which the p orbital along the axis of Vzz holds 0.84 electrons, and the two across it 0.86 each on average. These counts move charge from anions to cations, so they compare only between sites with like neighbours, and to about 0.03 electron. In our tests an imbalance of under 0.2 electron followed the gradient poorly. In a few test crystals an s electron was worth about −19 mm/s of shift, and a p electron +1."]}, "run_times": {"this_property": ["r²SCAN+rVV10 single point with electric field gradients, 2 runs (6 atoms, spin-polarised): 63 s (1,320 k-points) and 1.7 min (2,700 k-points) on 16 vCPUs (AMD EPYC).", "r²SCAN+rVV10 single point (6 atoms, 704 k-points, spin-polarised): 39 s on 16 vCPUs (AMD EPYC).", "Together these used 55 vCPU-minutes."]}}